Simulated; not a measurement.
{"formula": "RbZn4(BO3)3", "space_group": "P2/c", "property": "point defect", "of": {"defect": "O vacancy", "site": ["O", "4g", 0.0436, 0.2525, 0.8914]}, "method": {"name": "DD-RSH-CAM supercell at one k-point, with the atoms held where r²SCAN left them after a search in PBEsol, and corrected for its size", "program": "VASP 6.6.1, with our DFT code for the band gap and the permittivities, and pydefect 0.10.1 for the correction", "known_error": "Seven anion vacancies' levels were 0.2 eV from measured ones on average."}, "notes": ["Charges from +2 to 0 were calculated, in a supercell of 68 atoms whose images lie 8.5 Å apart. There, at one mean-value k-point, away from Γ, VASP relaxed eight defect structures with PBEsol, and then, with r²SCAN, the best at each charge that the defect held. A relaxation stops, often at its first step in the second functional, once it is predicted to gain under 4 meV more in the first or 8 meV in the second, and that gain is counted. One that runs out of steps may have up to 50 meV left. The size correction (after Kumagai and Oba) uses a static permittivity of 6.7 to 8.2 by axis. Of three sites it is on the one that is lowest at a charge of +2, by 0.34 and 0.43 eV in PBEsol. Its other charges were started only there, and on another site its levels may differ. Of the five sites that O has, only three were calculated.", "In our tests on nine oxides of Zn, Cd or main-group metals, DD-RSH-CAM's gap was always wider than the measured one, by 0.7 eV on average. So this gap may be too wide, and levels may lie nearer one edge or both than is given.", "The remaining notes are on the crystal's structure and ground state.", "The gap in r²SCAN is typically 20 to 30% too narrow, by our tests."], "caution": "Some of these results are doubtful; see the notes after them.", "values": {"host_band_gap_eV": 7.3, "stable_charges": [2, 0], "further_charges_may_be_stable": true, "transition_levels": [{"charges": "+2/0", "above_valence_band_eV": 4.04, "below_conduction_band_eV": 3.26}]}, "structure": {"cell": {"a": 6.854, "b": 5, "c": 12.696, "beta": 92.46}, "sites": [["Rb", "2e", 0, 0.2289, 0.25], ["Zn", "4g", 0.209, 0.3348, 0.5609], ["Zn", "4g", 0.487, 0.1494, 0.1246], ["B", "2f", 0.5, 0.6538, 0.25], ["B", "4g", 0.1897, 0.1531, 0.9535], ["O", "2f", 0.5, 0.3773, 0.25], ["O", "4g", 0.0436, 0.2525, 0.8914], ["O", "4g", 0.2628, 0.1057, 0.4381], ["O", "4g", 0.2737, 0.2956, 0.0378], ["O", "4g", 0.4065, 0.2087, 0.669]], "relaxed_in": "r²SCAN", "starting_structure": "a measured one from the Crystallography Open Database"}, "ground_state": {"method": "r²SCAN", "program": "our DFT code", "energy_above_hull_meV_per_atom": 4, "magnetic_order": "none"}, "notes_on_the_results": {"notes": ["VASP then ran DD-RSH-CAM on three of the defect's structures and on the perfect cell, with the atoms held. Those are the states that were stable in r²SCAN or might become so, and the hybrid hasn't tested any other charge. The valence-band top is the perfect cell's highest level, moved by r²SCAN's step from its k-point to the true top, and the gap of 7.3 eV is DD-RSH-CAM's by our DFT code. DD-RSH-CAM's share of exact exchange falls from 100% at short range to 36% at long range, which is the inverse of the crystal's electronic permittivity, and is half way between at 0.3 Å.", "As the Fermi level rises through the gap, the defect's charge goes from +2 to 0. (+2/0) lies 4.04 eV above the valence-band top and 3.26 eV below the conduction-band bottom. It takes more than one electron at once (negative U), and there the charge +1 lies 0.44 eV higher. No negative state was found to be stable in the gap.", "Counting from the valence-band top, the study from r²SCAN's energies, in HSE06's gap of 4.8 eV, has (+2/0) at 2.09 eV. That puts (+2/0) 2.67 eV below HSE06's conduction-band bottom.", "At a charge of +2, its nearest B (at first 1.34 Å away) moves about 0.6 Å outwards. At a charge of 0, its nearest B (at first 1.34 Å away) moves about 0.1 Å inwards.", "At a charge of +1, DD-RSH-CAM leaves a force of 1.2 eV/Å, net of any in the perfect cell, on an atom of a localised state that misses being stable by 0.44 eV, so that state might gain up to some tenths of an eV by relaxing.", "No run was made at a negative charge, since the search stops where PBEsol shows no level of the defect's own for more electrons, so such a state isn't ruled out."]}, "run_times": {"this_property": ["Our DFT code, r²SCAN DFPT permittivity and Born charges with their ground state (34 atoms, 24 k-points, further k-points of its own for the field's response): 67 s on 16 vCPUs (Intel Xeon).", "Our DFT code, RPA@r²SCAN dielectric matrix at one q-point with its ground state (34 atoms, 2 k-points, 1,813 empty bands, 150 eV screening cutoff): 2.0 min on 16 vCPUs (Intel Xeon).", "Our DFT code, DD-RSH-CAM single point (34 atoms, 18 k-points): 2.5 min on 16 vCPUs (Intel Xeon).", "Our DFT code, DD-RSH-CAM's screened stand-in single point with band energies (34 atoms, 18 k-points, bands at 1 k-point): 3.0 min on 16 vCPUs (Intel Xeon).", "Our DFT code, r²SCAN single point (34 atoms, 24 k-points): 45 s on 4 vCPUs (Intel Xeon).", "Our DFT code, HSE06 single point with band energies (34 atoms, 18 k-points, bands at 1 k-point): 2.6 min on 16 vCPUs (Intel Xeon).", "Our DFT code, r²SCAN single point with band energies (34 atoms, 50 k-points, bands at 4 k-points): 18 s on 16 vCPUs (Intel Xeon).", "Our DFT code, r²SCAN DFPT Γ-point phonons, permittivity and Born charges with their ground state (34 atoms, 24 k-points, further k-points of its own for the field's response): 3.3 min on 16 vCPUs (Intel Xeon).", "pydefect, finite-size charge corrections, 10 runs: 2 to 3 s each on 4 vCPUs, summing to 22 s.", "Its runs, timed or not, include those on the perfect crystal, and the semilocal search for the defect's structures."]}}